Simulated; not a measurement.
{"fragment": "CCHCHCHCC", "formula": "C6H3", "face": "C54-TiSi₂(131)", "about": "Part of a network of reactions for the thermal atomic layer deposition of TiSi2 on itself. The slab was cut from the crystal at rev-vdW-DF2's lattice (a = 4.805, b = 8.267, c = 8.541 Å), and is 7.5 Å thick, with its lowest 50% of atoms held and Si and Ti outermost. In rev-vdW-DF2 its surface energy is 10% above that of the lowest face that was tried, (111), at chemical potentials midway between those of the film's equilibria with its two neighbouring solids. In rev-vdW-DF2's tests of this slab with Cl, CO and an adatom, a finer k-mesh than the energies' moved an energy of adsorption by up to 0.01 eV (0.8%), a wider cell (where the site was the same) by 0.008 eV (0.5%), and more held layers by 0.01 eV (0.7%), where the percentages are of those energies' mean size. By rev-vdW-DF2's static energies this ending would take up more Si even at the film's Si-poor limit, so a lone fragment here binds to a face that would probably be partly covered. The film is taken to be this form of the crystal, though it may grow in another, or be amorphous.", "method": "Plane-wave PAW DFT. rev-vdW-DF2 made the structures and vibrations, from starts that learned potentials proposed, and r²SCAN+rVV10, optB88-vdW and RPBE are single points on those structures. optB88-vdW is close kin to rev-vdW-DF2, so their agreement shows little, and RPBE has no dispersion, so it binds large fragments too weakly. A star marks what is adsorbed. Each fragment is alone in its cell on a clean face, where a film that grows is crowded and rough. Energies are electronic, with no zero-point energy unless they say so. The slab is Ti24Si48, with its lowest 36 atoms held, in a cell of 1.11 nm² by 25 Å, with a dipole correction. Its k-mesh is 2×2 shifted for structures and 3×3 shifted for energies, which are extrapolated from a Gaussian smearing of 0.2 eV. Each energy had a search for lower electronic states. rev-vdW-DF2's also tested for a magnet, and the other methods have spin only where it found one. Free molecules and solids were relaxed in rev-vdW-DF2 too, in cells and meshes of their own, and each method has one cutoff for them and the slab. Atoms count as bonded within 1.22 times the sum of their covalent radii plus 0.1 Å, and hollows of different stacking aren't told apart. Wavenumbers are with the slab held still, so by the reduced mass the stretch of a bond to one of its atoms is too low, by up to about half where that atom is much the lighter.", "search": "The learned potential PET-MAD relaxed 112 starts, which were made by docking it at random sites. It then tried 96 changes to the lowest. Another learned potential relaxed 144 more starts. DFT relaxed 3 of the proposed structures.", "known_errors": ["Against 9 binding energies of H, O and small molecules on Ru, Rh and Ir, derived from measurements, the mean absolute error was 0.33 eV (29% of the mean size) in rev-vdW-DF2, 0.49 (43%) in r²SCAN+rVV10, 0.33 (29%) in optB88-vdW and 0.29 (25%) in RPBE. In rev-vdW-DF2, all of them were too strong. RPBE's error is mostly that of NH₃ and two alkanes, which it binds too weakly or not at all. In rev-vdW-DF2, 7 differences between them of over 0.2 eV (0.61 on average) were 25% off, and 100% had the right sign. So rev-vdW-DF2 missed our pass mark (0.2 eV and 25%, with differences under 50% off and 85% right in sign). Trends between faces are barely tested. No measured case had a halogen, a precursor or a large ligand, or was on Mo or a compound.", "A random 75 early fragments were searched again, about three times as hard and from another seed. In rev-vdW-DF2 that found a state over 0.1 eV lower (3% of a mean formation energy) in 6 of them, by at most 0.8 eV. The larger ones among them had had about 50 to 65 starts on PET-MAD, where later ones have 112."], "first_starts_that_became_something_else_on_PET-MAD": {"cyclo[C(C)CCHCHCH]*": 4, "cyclo[CCH(CHCC)CH]*": 3, "cyclo[CCCCHCHCH]*": 3, "cyclo[C(C)CH(C)CHCH]*": 1}, "formation_energy_eV": {"reaction": "6 CH4(g) → CCHCHCHCC* + 10.5 H2(g)", "rev-vdW-DF2": 6.49, "r²SCAN+rVV10": 7.38, "optB88-vdW": 6.45, "RPBE": 8.58, "range": "2.13 eV, 29% of their mean size (0.93 eV without RPBE)", "signs": "agree"}, "in_rev-vdW-DF2": {"bonded": "C to 2 Si and 1 Ti; C to 1 Si and 1 Ti; C to 1 Ti (×3); C to 2 Si and 2 Ti", "bonds_to_the_slab_Å": {"C1–Ti(s)": [1.92], "C1–Si(s)": [2.08, 2.11], "C2–Si(s)": [1.88], "C2–Ti(s)": [2.53], "C3–Ti(s)": [2.42], "C5–Ti(s)": [2.43], "C7–Ti(s)": [2.41], "C9–Si(s)": [1.83, 1.85], "C9–Ti(s)": [2.31, 2.46]}, "own_bonds_Å": {"C1–C2": 1.42, "C2–C3": 1.42, "C3–H4": 1.09, "C3–C5": 1.41, "C5–H6": 1.09, "C5–C7": 1.4, "C7–H8": 1.1, "C7–C9": 1.45}, "bader_charge_e": -3.94, "bader_charges_e": {"C1": -1.23, "C2": -0.76, "C3": -0.13, "H4": 0.05, "C5": -0.11, "H6": 0.05, "C7": -0.1, "H8": 0.04, "C9": -1.74}, "work_function_eV": {"clean": 4.38, "with_it": 4.29}, "d_band_centre_of_the_bonded_atoms_when_clean_eV": 1.04, "largest_move_of_a_slab_atom_Å": 0.38, "wavenumbers_cm-1": "172 204 262 301 356 393 423 460 486 526 648 724 770 827 871 915 1000 1067 1176 1210 1274 1352 1428 1462 3016 3056 3081", "poses_and_their_eV_above_it_on_the_structures_mesh": [["C to 2 Si and 1 Ti; C to 1 Si and 1 Ti; C to 1 Ti (×3); C to 2 Si and 2 Ti", 0.0], ["C to 1 Si and 2 Ti (×2); C to 2 Ti; C to 1 Ti", 0.37], ["C to 2 Si and 1 Ti; C to 1 Si and 1 Ti; C to 1 Ti (×3); C to 2 Si and 2 Ti", 0.38]], "structure_Å": "C1 0.00 0.00 0.70; C2 0.64 1.18 1.16; C3 1.69 1.14 2.13; H4 1.88 0.19 2.63; C5 2.47 2.27 2.47; H6 3.21 2.15 3.26; C7 2.43 3.49 1.79; H8 3.13 4.27 2.10; C9 1.64 3.71 0.59; Si(s) 1.52 -0.33 -0.68; Si(s) -1.44 0.67 -0.68; Ti(s) -0.62 -1.63 -0.11; Si(s) 0.20 2.65 0.07; Ti(s) 2.86 1.81 0.12; Ti(s) 0.04 5.20 -0.56; Si(s) 2.76 4.32 -0.72"}, "run_times": ["a search for a fragment's poses with the learned potential PET-MAD (81 atoms): 763 s on 16 vCPUs (AMD EPYC).", "relaxations with a learned potential, and not DFT (81 atoms): 34 s on one shared H100.", "rev-vdW-DF2 relaxation of a slab, 4 runs (72 to 81 atoms): 31 to 139 s each on 16 vCPUs (AMD EPYC, Intel Xeon).", "rev-vdW-DF2 single point on a slab, with a search for lower electronic states, 3 runs (72 to 81 atoms): 14 to 404 s each on 16 vCPUs (AMD EPYC, Intel Xeon).", "r²SCAN+rVV10 single point on a slab, with a search for lower electronic states, 2 runs (72 to 81 atoms): 103 to 104 s each on 16 vCPUs (AMD EPYC).", "optB88-vdW single point on a slab, with a search for lower electronic states, 2 runs (72 to 81 atoms): 31 to 120 s each on 16 vCPUs (AMD EPYC, Intel Xeon).", "RPBE single point on a slab, with a search for lower electronic states, 2 runs (72 to 81 atoms): 30 to 40 s each on 16 vCPUs (AMD EPYC, Intel Xeon).", "rev-vdW-DF2 force constants of an adsorbate by finite differences in the DFT code, 2 runs (81 atoms): 445 to 452 s each on 16 vCPUs (AMD EPYC, Intel Xeon)."]}